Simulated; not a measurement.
{"formula": "CaF2", "space_group": "Pnma", "property": "pair of antisites", "of": {"defect": "Ca and F on each other's sites", "charge": 0}, "method": {"name": "r²SCAN supercell, relaxed in a fixed cell", "program": "dft", "known_error": "It wasn't checked against measurement; in our tests larger cells changed it by up to 0.52 eV, and may change it by more where the two atoms aren't neighbours or leave their sites."}, "notes": ["DFT relaxed at least one pair, and any others may have been relaxed only by a learned potential (PET-OMat).", "Only the neutral defect was calculated, though in a crystal with a gap a charged one may cost less.", "The remaining notes are on the crystal's structure and ground state.", "A real form can lie above another if it is made at high pressure or temperature. DFT can also misrank two forms, as r²SCAN puts rutile above anatase, and hcp Co above bcc.", "The gap of a halide in r²SCAN is typically 25 to 35% too narrow, by our tests."], "caution": "Some of these results are doubtful; see the notes after them.", "values": {"energy_to_exchange_two_nearby_atoms_eV": null}, "structure": {"cell": {"a": 5.927, "b": 3.563, "c": 6.972}, "sites": [["Ca", "4c", 0.2492, 0.25, 0.111], ["F", "4c", 0.3573, 0.25, 0.426], ["F", "4c", 0.479, 0.25, 0.8355]], "relaxed_in": "r²SCAN", "starting_structure": "a calculated one from the Materials Project"}, "ground_state": {"method": "r²SCAN", "program": "dft", "energy_above_hull_meV_per_atom": 35, "magnetic_order": "none"}, "notes_on_the_results": {"notes": ["Its energy isn't settled. No pair that was calculated stays exchanged: on relaxing, an atom goes back to its own site.", "The remaining notes are on the crystal's structure and ground state.", "The crystal lies 35 meV per atom above another structure of this formula, a measured one (COD 2300449) in space group Fm-3m."]}, "run_times": {"this_property": ["The learned potential PET-OMat, relaxations of a supercell with an antisite pair, 2 runs (96 atoms): 96 s (4 defect positions) and 3.5 min (2 defect positions) on 16 vCPUs (AMD EPYC).", "r²SCAN relaxation in a fixed cell, 6 runs (96 atoms, 4 k-points): from 32 s (18 steps) to 2.4 min (17 steps) on 16 vCPUs, summing to 6.9 min.", "r²SCAN single point, 12 runs (96 atoms, 4 k-points, spin-polarised): 16 to 75 s each on 16 vCPUs, summing to 7.7 min.", "r²SCAN single point, 2 runs (12 atoms): 6 s (32 k-points) and 9 s (128 k-points) on 4 vCPUs (Intel Xeon).", "Together these used 5.3 vCPU-hours.", "Its runs, timed or not, include those on the perfect crystal."]}}